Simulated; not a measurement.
{"formula": "WCr2Al", "space_group": "Fm-3m", "property": "Bader charges", "method": {"name": "r²SCAN, with Bader's analysis of the density", "program": "our DFT code", "known_error": "In our tests on over 100 crystals, our DFT code's and VASP's mean charges of an element differed by 0.01 e in the median, and by about 0.3 e at most, in perchlorates, where our DFT code's match a calculation with all the electrons."}, "notes": ["A Bader charge is not an oxidation state: in a salt it's usually smaller, and in an alloy it also counts how the atoms share the space.", "Our own script averages the atoms' charges, and gives any maximum of the density on a bond between two like atoms of a non-metal or metalloid to those atoms.", "Electrons between the atoms, as in an electride, count as an atom's unless the density has a maximum there.", "The values leave out spin–orbit coupling.", "The remaining notes are on the crystal's structure and ground state.", "r²SCAN puts the magnetic metals Cr, Fe and Co too low in energy beside many of their compounds, so one that has been made can seem unstable, most of all where that element is among its competing phases.", "The magnetic orders were compared without spin–orbit coupling, which is strong on W, and can change which is lowest.", "r²SCAN can give a metal moments that are too large, or that the real one lacks, and can choose the wrong order."], "values": {"mean_charges_e": {"W": -0.95, "Cr": -0.02, "Al": 1.0}, "mean_basin_volumes_Å3": {"W": 20.0, "Cr": 12.7, "Al": 9.2}}, "structure": {"cell": {"a": 6.022}, "sites": [["W", "4a", 0, 0, 0], ["Cr", "8c", 0.25, 0.25, 0.25], ["Al", "4b", 0.5, 0.5, 0.5]], "relaxed_in": "r²SCAN", "starting_structure": "a calculated one from the Alexandria database"}, "ground_state": {"method": "r²SCAN", "program": "our DFT code", "energy_above_hull_meV_per_atom": 62, "magnetic_order": "ferrimagnetic"}, "run_times": {"this_property": ["Our DFT code, r²SCAN single point with Bader charges (4 atoms, 16×16×16 k-mesh, spin-polarised): 33 s on 4 vCPUs (AMD EPYC)."]}}